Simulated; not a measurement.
{"title": "Selective deposition: HfCl₄ [hafnium tetrachloride] on a layer of the inhibitor SiMe₃(NMe₂) [(dimethylamino)trimethylsilane] on amorphous HfO₂ with 6.7 OH per nm²", "layer": {"each_molecule_binds_by": "SiMe₃(NMe₂) + H* → SiC₃H₉* + C₂H₇N", "note": "The layer is taken as given here, whether or not it would form and last at a process's temperature."}, "notation": "A star marks what is bound to the surface, and an inhibitor's group is written as its formula in square brackets.", "series": [{"series": "Selective deposition: HfCl₄ [hafnium tetrachloride] on a layer of SiMe₃(NMe₂) [(dimethylamino)trimethylsilane] on each surface", "what_changes": "the surface"}, {"series": "Selective deposition: each precursor on a layer of SiMe₃(NMe₂) [(dimethylamino)trimethylsilane] on amorphous HfO₂ with 6.7 OH per nm²", "what_changes": "the precursor"}, {"series": "Selective deposition: HfCl₄ [hafnium tetrachloride] on a layer of each inhibitor on amorphous HfO₂ with 6.7 OH per nm²", "what_changes": "the inhibitor"}], "method": {"slab": "The slab was cut from a glass that the learned potential PET-MAD-S 1.6 quenched from the melt, and that r²SCAN+rVV10 relaxed to zero stress. Its lower part is held, and carries three split water molecules. That potential placed the water, and annealed the slab, and r²SCAN+rVV10 then chose among several forms. Learned potentials proposed the layer's packing. For this record DFT relaxed all but the 49 held atoms of the slab's 141 (Hf₂₈Si₃C₉H₃₈O₆₃), in a periodic cell of 11.05 by 10.82 Å at 92° (1.19 nm²) that is 32.5 Å high. Those atoms and that height are the full layer's.", "dft": "Plane-wave PAW DFT, with a cutoff of 540 eV (around which the plane waves fade out), the Γ point alone, Gaussian smearing of 0.01 eV and a dipole correction. Each gas is one molecule in a box, at the same cutoff. Structures were converged on r²SCAN+rVV10's own forces, to 0.05 eV/Å, or at worst 0.1, unless a doubt says otherwise, by our optimiser, in which a learned potential only chooses the next point. Each energy is then a single point with a search for lower electronic states, magnetic ones included. The values in HSE06-D3(BJ), optB88-vdW, rev-vdW-DF2 and ωB97M-V are such single points on r²SCAN+rVV10's structures, and not those methods' own minima or saddles.", "search": "The structures were proposed by the potential PET-MAD (PET-MAD-S 1.6, learned from r²SCAN without spin), with D3(BJ) added. For binding, the whole precursor was dropped on the layer from up to 32 starts, and the lowest were briefly annealed with the layer. A reaction's own start counts as bound too, unless the potential's way in to it has a hump that would hinder it. A lower start behind such a hump is noted, or listed as a reaction if it binds by over 1.8 eV. Each search's energies count from the lowest, in DFT, of a few forms of the layer alone, among them any lower one that it had itself made. These reactions were searched, unless a note says otherwise: the sort that is fastest on the clean face and up to two others, at the roomiest places that the layer leaves, and the likeliest of a few sorts of attack on the inhibitor. For each, the precursor was lowered into the layer from up to 32 starts, held with its bonds half made, and annealed. The lowest structures were climbed to saddles, or scanned along those bonds. Where the top was low, the precursor was also drawn back out by stages, to look for a higher point on its way in. DFT then converged the best path's top and its products, but didn't follow the path between them. A saddle has a negative curvature in DFT along the reacting bonds, and may have soft unstable motions besides. Where none was reached, the top is a structure that springs held, without the springs' energy, which can lie above or below the true saddle. Where the way in has a top too, the values are for the one whose free energy at 500 K is estimated to be higher, and each rate takes whichever is higher by its own method and temperature. A second learned potential also annealed some of the best structures, and its structure is used where DFT found that clearly lower. A lower pose or path, or another reaction altogether, may exist.", "warnings": "The optimiser's points go through the program's interface for dynamics, which can warn of a trajectory's energy whenever the search jumps to an unrelated structure. A real change of electronic state at a given structure shows against its single point, and is then listed as a doubt.", "states": "All of these are r²SCAN+rVV10's, unless a key names another method. An atom's number is its place in the cell, and a bonded neighbour is any atom within about 1.3 times the sum of the covalent radii, which at a saddle can be a mere contact. Energies count from the surface before the step, with any arriving gas far away. A slab's gap and edges are those of the whole thin slab at its k-points, surface states and underside included, so they aren't the material's own. The dipole is the whole cell's, and is positive where its positive end is on top. The room above a site is the mean distance to the inhibitors' nearest heavy atom from points 1.5, 3 and 4.5 Å above it, each counted up to 6 Å. Positions are those of the precursor and the atoms that hold it, with the vacuum along +z.", "rates": "Rates are by transition-state theory, from each named method's energies on r²SCAN+rVV10's structures, with a value for each temperature. The spread is the range of the methods' logarithms. rev-vdW-DF2 and optB88-vdW are close kin, so their agreement shows little. Gases are ideal, with their translation, rigid rotation, symmetry number and spin. Calculated vibrations are r²SCAN+rVV10's harmonic ones, of the whole molecule and of the surface's light atoms that it engages. A small imaginary one counts as real, and any under 50 cm⁻¹ is raised to that. Vibrations from the clean face are r²SCAN+rVV10's harmonic ones for the same sort of state without the inhibitor, so they leave out any entropy that crowding takes. Estimated vibrations come from a rule of ours, which turns a gas's rigid motions into soft vibrations and is fitted to calculated ones, so their prefactors are only typical ones. On 919 calculated states, most of them outside that fit, it misses the free energy's thermal part by 12% on average (about 13-fold in a rate at 280 °C), and by far more with bulky ligands, so it's shifted to match a like calculated state where there is one. Every site is taken to cover 0.2 nm², to match the calculated one, to ignore its neighbours and to trap each molecule that strikes it while it's empty. Desorption follows from that by detailed balance. “At once” marks a constant over kT/h, about 10¹³ s⁻¹, where this theory fails and no spread is given. A reaction's rate is how fast an unreacted site is converted for good, if that were its only reaction. A product can fall back until its by-product leaves, or until a further step uses it up, which is assumed to take a second. Only the time that a site spends unreacted is counted, so a rate can exceed that step's. The rate includes the wait for a molecule, so it can't exceed the collisions, and methods that all reach that limit may still differ on the barrier. Tunnelling, other conformers and a weakly bound molecule's free gliding are left out, so the spread isn't the whole error. These are single steps on an ideal face, and not rates of growth."}, "known_errors": ["This method's transition states missed our check against measurements: r²SCAN+rVV10 put 18 of 19, mostly of small molecules on silicon and metals, lower against the gas than experiments do, and was off by 0.38 eV on average (76% of their mean size, or 3.7 decades in a rate at 250 °C), and rev-vdW-DF2 by 0.30 eV (59%). A second check judged r²SCAN+rVV10's mean errors by pass marks that we fixed beforehand. Its measurements are mostly of small molecules, and its desorptions mostly of weakly bound ones, near 200 K. The 55 free-energy barriers to desorption from metals were 22% off, mostly too high, which passes, but is no better than guessing one value for all (rev-vdW-DF2 was 30% off, mostly too low, and misses). Without Au and Ag r²SCAN+rVV10's error is 32%, which would miss. The 31 on bare oxides and graphite were 18% off, which passes (rev-vdW-DF2 was 29% off, and misses). The 20 prefactors of desorption were 1.5 decades off, mostly too high, which only just passes, but is no better than guessing one value for all. The 16 free-energy barriers to a first reaction on metals were 26% off, mostly too low, which misses (rev-vdW-DF2 was 26% off, mostly too low, and misses). The 14 free-energy barriers to a layer's decomposition on metals were 51% off, mostly too high, which misses, and is no better than guessing one value for all (rev-vdW-DF2 was 50% off, and misses). The worst was four times too high, in a perfect layer that left its fragments no free site, and 3 more layers gave no value. The 10 chances that a precursor reacts at a collision were 4.2 decades off, too high in 8, which misses, and is no better than guessing one value for all (rev-vdW-DF2 was 4.0 decades off, too high in 8, and misses). About half of those references are our estimates from the dose that saturates a face, whereas the calculation is for its best site. The 12 chances that H₂ or CH₄ reacts at a collision with a metal were 1.6 decades off, too high in 12, which passes (rev-vdW-DF2 was 1.0 decades off, too high in 10, and passes). The 43 full layers' densities were 27% off, which misses. On metals the outcome was right for 42 of 43 molecules that react on heating, and 18 of 27 that leave whole, which misses. Another 5 of its slowest cases hadn't ended. No rate was checked for a precursor of Mo, Ru or Hf, on a native oxide, or for any precursor on a layer.", "The layer is one packing in a small periodic cell, on an ideal slab, and a missing molecule repeats in every cell. A real layer has a range of gaps, and boundaries and dirt, and can spread aside to make room. A co-reactant can also change it, as by hydrolysing a silane's remaining ligands. So these numbers don't say whether a real film grows. No barrier in a layer has been checked against a measurement.", "Forty cases on layers were searched again, from another seed and with twice the effort. In r²SCAN+rVV10, 76 bound states moved by 0.06 eV on average (5% of the binding), and three were lower by 0.2 to 0.9 eV. 126 reactions' tops moved by 0.15 eV (13% of their mean distance from the gas's level): 12 were lower by 0.2 to 1.3 eV, and 14 higher by 0.2 to 1.0. So the fastest rate at 250 °C moved over a hundredfold on 17 of 75 faces. Both searches share their potentials and their rules for sites, and can miss the same path.", "Outside the rates, energies are electronic ones, extrapolated to no smearing, with no zero-point, thermal or entropy terms and no spin–orbit coupling. They hold for this slab and coverage, and the slab's size wasn't varied for this case.", "These are calculated steps on ideal slabs, and no forecast of whether or where a film grows, even where the methods agree. A rule that we built on such steps called 22 of 50 published cases of selective deposition rightly (44%), where always saying “no selectivity” gets 25."], "doubts": ["This is one patch of 1.2 nm² of one glass, whose sites differ from each other and from other patches'."], "on_the_full_layer": {"the_layer_alone": {"room_above_the_roomiest_site_Å": 3.7, "gap_eV": {"r²SCAN+rVV10": 4.37, "HSE06-D3(BJ)": 5.39}, "band_edges_from_the_vacuum_eV": {"r²SCAN+rVV10": {"highest_filled": -5.53, "lowest_empty": -1.16}, "HSE06-D3(BJ)": {"highest_filled": -6.22, "lowest_empty": -0.83}}, "dipole_e_Å": 0.61}, "binding": {"value": {"quantity": "adsorption energy of the whole precursor, which is negative where it binds", "eV": {"r²SCAN+rVV10": -1.27, "HSE06-D3(BJ)": -1.51, "optB88-vdW": -1.13, "rev-vdW-DF2": -0.8, "ωB97M-V": -1.58}, "agreement": "The slab's 5 methods with dispersion agree on the sign, and span 0.78 eV, or 61% of r²SCAN+rVV10's value."}, "held_by": "bonding of its Hf to the face's O, bonding of its Cl to the face's Hf and hydrogen bonding of its Cl to the face's H", "shortest_distances_Å": {"its Cl to the face's Hf": 2.89, "its Hf to the face's O": 2.14}, "height_of_its_Hf_above_the_undisturbed_layer's_highest_heavy_atom_Å": -3.2, "bader_charge_of_the_bound_molecule_e": -0.11}, "reactions": [{"sort": "exchange of its Cl with the face's O–H", "equation": "O–H* + HfCl₄ → O–HfCl₃* + HCl"}, {"sort": "scission of its Hf–Cl bond", "equation": "HfCl₄ → HfCl₃* + Cl*"}, {"sort": "an attack across the Si–O bond that anchors the inhibitor", "equation": "O–[C₃H₉Si]* + HfCl₄ → O–HfCl₃* + [C₃H₉Si]Cl", "outcome": "DFT converged a saddle, which in the learned potential leads from the whole precursor to the products. On the way in between the inhibitors, the potential found no hump that lay above both its own top of the reaction and a level 1.1 eV under the gas.", "values": [{"quantity": "energy of the saddle, from the layer and the gas apart", "eV": {"r²SCAN+rVV10": -0.1, "HSE06-D3(BJ)": -0.25, "optB88-vdW": -0.08, "rev-vdW-DF2": 0.19, "ωB97M-V": -0.45}, "agreement": "The slab's 5 methods with dispersion disagree on the sign, and span 0.64 eV, or 640% of r²SCAN+rVV10's value."}, {"quantity": "barrier, from the bound precursor to the saddle", "eV": {"r²SCAN+rVV10": 1.17, "HSE06-D3(BJ)": 1.26, "optB88-vdW": 1.06, "rev-vdW-DF2": 0.99, "ωB97M-V": 1.12}, "agreement": "The slab's 5 methods with dispersion span 0.27 eV, or 23% of r²SCAN+rVV10's value."}, {"quantity": "reaction energy with all the products on the surface, from the layer and the gas apart", "eV": {"r²SCAN+rVV10": -1.36, "HSE06-D3(BJ)": -1.52, "optB88-vdW": -1.27, "rev-vdW-DF2": -1.05, "ωB97M-V": -1.58}, "agreement": "The slab's 5 methods with dispersion agree on the sign, and span 0.53 eV, or 39% of r²SCAN+rVV10's value."}, {"quantity": "reaction energy with its last product in the gas, from the layer and the gas apart", "eV": {"r²SCAN+rVV10": -1.01, "HSE06-D3(BJ)": -1.14, "optB88-vdW": -0.85, "rev-vdW-DF2": -0.82, "ωB97M-V": -1.1}, "agreement": "The slab's 5 methods with dispersion agree on the sign, and span 0.32 eV, or 32% of r²SCAN+rVV10's value."}], "states": [{"state": "the reaction's top", "energy_eV": -0.1, "lengths_Å": {"Si129–Cl143": 2.54, "Hf142–O102": 2.03, "Si129–O102": 2.32, "Hf142–Cl143": 2.48}, "height_of_its_Hf_above_the_undisturbed_layer's_highest_heavy_atom_Å": -2.2, "bonded_neighbours_Å": {"O102": "Hf142 2.03, Hf55 2.09", "Si129": "C130 1.85, C138 1.87, C134 1.87, Cl143 2.54", "Hf142": "O102 2.03, O99 2.11, Cl145 2.45, Cl144 2.45, Cl143 2.48, Cl146 2.48", "Cl143": "Hf142 2.48, Si129 2.54"}, "bader_charges_e": {"O102": -1.34, "Si129": 2.83, "Hf142": 2.58, "Cl143": -0.69}, "gap_eV": {"r²SCAN+rVV10": 4.11, "HSE06-D3(BJ)": 5.11}, "dipole_e_Å": 0.01}, {"state": "the products on the surface", "energy_eV": -1.36, "lengths_Å": {"Si129–Cl143": 2.13, "Hf142–O102": 1.93, "Si129–O102": 4.12, "Hf142–Cl143": 2.83}, "height_of_its_Hf_above_the_undisturbed_layer's_highest_heavy_atom_Å": -2.0, "bonded_neighbours_Å": {"O102": "Hf142 1.93, Hf55 2.00", "Si129": "C138 1.85, C130 1.85, C134 1.86, Cl143 2.13", "Hf142": "O102 1.93, O99 2.08, Cl144 2.41, Cl146 2.47, Cl145 2.51, Cl143 2.83", "Cl143": "Si129 2.13, Hf142 2.83"}, "bader_charges_e": {"O102": -1.27, "Si129": 2.94, "Hf142": 2.58, "Cl143": -0.78}, "gap_eV": {"r²SCAN+rVV10": 4.31, "HSE06-D3(BJ)": 5.43}, "dipole_e_Å": 0.36}, {"state": "the surface without what leaves", "energy_eV": -1.01, "lengths_Å": {"Hf142–O102": 1.92}, "height_of_its_Hf_above_the_undisturbed_layer's_highest_heavy_atom_Å": -2.0, "bonded_neighbours_Å": {"O102": "Hf142 1.92, Hf55 1.98", "Hf142": "O102 1.92, O99 2.10, Cl144 2.35, Cl146 2.39, Cl145 2.50"}, "bader_charges_e": {"O102": -1.26, "Hf142": 2.55}, "gap_eV": {"r²SCAN+rVV10": 4.29, "HSE06-D3(BJ)": 5.41}, "dipole_e_Å": -0.31}]}], "rates": {"celsius": [150, 250, 350], "gas_pressure_Pa": 10, "log10_collisions_with_a_site_per_second": [4.2, 4.1, 4.1], "the_whole_molecule": {"vibrations": "estimated", "entropy_of_adsorption_J_per_mol_K_at_250_C_and_1_bar": -211, "desorption": {"log10_prefactor_per_second_at_250_C": 18.9, "arrhenius_activation_energy_eV_at_250_C": {"r²SCAN+rVV10": 1.26, "rev-vdW-DF2": 0.79, "optB88-vdW": 1.13, "HSE06-D3(BJ)": 1.5, "ωB97M-V": 1.57}, "log10_rate_constant_per_second": {"r²SCAN+rVV10": [3.9, 6.8, 8.7], "rev-vdW-DF2": [9.5, 11.3, 12.5], "optB88-vdW": [5.5, 8.1, 9.8], "HSE06-D3(BJ)": [1.1, 4.5, 6.8], "ωB97M-V": [0.2, 3.8, 6.2], "spread": [9.3, 7.5, 6.3]}}, "log10_share_of_sites_taken_if_it_did_not_react": {"r²SCAN+rVV10": [-0.2, -2.7, -4.6], "rev-vdW-DF2": [-5.3, -7.2, -8.5], "optB88-vdW": [-1.4, -4.0, -5.7], "HSE06-D3(BJ)": [0.0, -0.5, -2.7], "ωB97M-V": [0.0, -0.2, -2.2], "spread": [5.3, 7.0, 6.3]}}, "reactions": [{"equation": "O–H* + HfCl₄ → O–HfCl₃* + HCl"}, {"equation": "HfCl₄ → HfCl₃* + Cl*"}, {"equation": "O–[C₃H₉Si]* + HfCl₄ → O–HfCl₃* + [C₃H₉Si]Cl, where the inhibitor's group is in square brackets", "vibrations": "calculated and estimated", "over_its_transition_state_from_the_bound_molecule": {"log10_prefactor_per_second_at_250_C": 13.5, "log10_rate_constant_per_second": {"r²SCAN+rVV10": [-1.4, 1.5, 3.4], "rev-vdW-DF2": [0.7, 3.2, 4.8], "optB88-vdW": [-0.1, 2.5, 4.3], "HSE06-D3(BJ)": [-2.5, 0.6, 2.7], "ωB97M-V": [-0.9, 1.9, 3.8], "spread": [3.2, 2.6, 2.1]}}, "log10_rate_per_site_per_second_if_it_were_the_only_reaction": {"r²SCAN+rVV10": [-1.6, -1.2, -1.2], "rev-vdW-DF2": [-4.6, -4.0, -3.6], "optB88-vdW": [-1.4, -1.4, -1.4], "HSE06-D3(BJ)": [-2.5, 0.1, -0.1], "ωB97M-V": [-0.9, 1.7, 1.6], "spread": [3.7, 5.7, 5.2]}}]}}, "on_the_layer_with_one_molecule_missing": {"the_layer_alone": {"room_above_the_roomiest_site_Å": 4.4, "gap_eV": {"r²SCAN+rVV10": 4.33, "HSE06-D3(BJ)": 5.29}, "band_edges_from_the_vacuum_eV": {"r²SCAN+rVV10": {"highest_filled": -5.56, "lowest_empty": -1.23}, "HSE06-D3(BJ)": {"highest_filled": -6.25, "lowest_empty": -0.97}}, "dipole_e_Å": 0.58}, "binding": {"doubts": ["Some of these results are doubtful; see the notes after them."], "value": {"quantity": "adsorption energy of the whole precursor, which is negative where it binds", "eV": {"r²SCAN+rVV10": -2.41, "HSE06-D3(BJ)": -2.72, "optB88-vdW": -2.37, "rev-vdW-DF2": -2.06, "ωB97M-V": -2.61}, "agreement": "The slab's 5 methods with dispersion agree on the sign, and span 0.66 eV, or 27% of r²SCAN+rVV10's value."}, "held_by": "bonding of its Hf to the face's O, bonding of its Cl to the face's Hf and hydrogen bonding of its Cl to the face's H", "shortest_distances_Å": {"its Cl to the face's Hf": 2.69, "its Hf to the face's O": 2.03}, "height_of_its_Hf_above_the_undisturbed_layer's_highest_heavy_atom_Å": -3.0, "bader_charge_of_the_bound_molecule_e": -0.18, "changes_among_the_surface's_own_bonds": "O99–H103 formed, and Hf24–O51, Hf55–O72 and O77–H103 parted", "notes_on_the_results": {"doubts": ["A proton of the surface has already moved in the bound state, from which no path was searched, so a barrier from it is an upper limit, and a rate that waits on it a lower one."]}}, "reactions": [{"sort": "exchange of its Cl with the face's O–H", "equation": "O–H* + HfCl₄ → O–HfCl₃* + HCl"}, {"sort": "scission of its Hf–Cl bond", "equation": "HfCl₄ → HfCl₃* + Cl*"}, {"sort": "an attack across the Si–O bond that anchors the inhibitor", "equation": "O–[C₃H₉Si]* + HfCl₄ → O–HfCl₃* + [C₃H₉Si]Cl", "outcome": "DFT converged a saddle, which in the learned potential leads from the whole precursor to the products. On the way in between the inhibitors, the potential found no hump that lay above both its own top of the reaction and a level 1.1 eV under the gas.", "values": [{"quantity": "energy of the saddle, from the layer and the gas apart", "eV": {"r²SCAN+rVV10": -0.13, "HSE06-D3(BJ)": -0.28, "optB88-vdW": -0.12, "rev-vdW-DF2": 0.1, "ωB97M-V": -0.3}, "agreement": "The slab's 5 methods with dispersion disagree on the sign, and span 0.40 eV, or 308% of r²SCAN+rVV10's value."}, {"quantity": "barrier, from the bound precursor to the saddle", "eV": {"r²SCAN+rVV10": 2.28, "HSE06-D3(BJ)": 2.43, "optB88-vdW": 2.25, "rev-vdW-DF2": 2.16, "ωB97M-V": 2.31}, "agreement": "The slab's 5 methods with dispersion span 0.27 eV, or 12% of r²SCAN+rVV10's value."}, {"quantity": "reaction energy with all the products on the surface, from the layer and the gas apart", "eV": {"r²SCAN+rVV10": -1.19, "HSE06-D3(BJ)": -1.44, "optB88-vdW": -1.25, "rev-vdW-DF2": -1.01, "ωB97M-V": -1.31}, "agreement": "The slab's 5 methods with dispersion agree on the sign, and span 0.43 eV, or 36% of r²SCAN+rVV10's value."}, {"quantity": "reaction energy with its last product in the gas, from the layer and the gas apart", "eV": {"r²SCAN+rVV10": -0.52, "HSE06-D3(BJ)": -0.61, "optB88-vdW": -0.41, "rev-vdW-DF2": -0.39, "ωB97M-V": -0.58}, "agreement": "The slab's 5 methods with dispersion agree on the sign, and span 0.22 eV, or 42% of r²SCAN+rVV10's value."}], "states": [{"state": "the reaction's top", "energy_eV": -0.13, "lengths_Å": {"Si117–Cl131": 2.38, "Hf130–O102": 1.98, "Si117–O102": 2.3, "Hf130–Cl131": 2.59}, "height_of_its_Hf_above_the_undisturbed_layer's_highest_heavy_atom_Å": -2.0, "other_changes_among_the_surface's_own_bonds": "Hf24–O51 parted", "bonded_neighbours_Å": {"O102": "Hf130 1.98, Hf55 2.08", "Si117": "C126 1.87, C118 1.87, C122 1.87, Cl131 2.38", "Hf130": "O102 1.98, O72 2.17, Cl133 2.37, Cl132 2.39, Cl134 2.55, Cl131 2.59", "Cl131": "Si117 2.38, Hf130 2.59"}, "bader_charges_e": {"O102": -1.32, "Si117": 2.87, "Hf130": 2.54, "Cl131": -0.72}, "gap_eV": {"r²SCAN+rVV10": 4.12, "HSE06-D3(BJ)": 5.21}, "dipole_e_Å": -0.2}, {"state": "the products on the surface", "energy_eV": -1.19, "lengths_Å": {"Si117–Cl131": 2.12, "Hf130–O102": 1.87, "Si117–O102": 4.46, "Hf130–Cl131": 5.16}, "height_of_its_Hf_above_the_undisturbed_layer's_highest_heavy_atom_Å": -2.1, "other_changes_among_the_surface's_own_bonds": "Hf24–O51 parted", "bonded_neighbours_Å": {"O102": "Hf130 1.87, Hf55 2.06", "Si117": "C122 1.85, C118 1.85, C126 1.86, Cl131 2.12", "Hf130": "O102 1.87, O72 2.16, Cl133 2.37, Cl132 2.37, Cl134 2.52", "Cl131": "Si117 2.12"}, "bader_charges_e": {"O102": -1.22, "Si117": 2.94, "Hf130": 2.5, "Cl131": -0.79}, "gap_eV": {"r²SCAN+rVV10": 4.16, "HSE06-D3(BJ)": 5.25}, "dipole_e_Å": -0.05}, {"state": "the surface without what leaves", "energy_eV": -0.52, "lengths_Å": {"Hf130–O102": 1.87}, "height_of_its_Hf_above_the_undisturbed_layer's_highest_heavy_atom_Å": -2.1, "other_changes_among_the_surface's_own_bonds": "Hf24–O51 parted", "bonded_neighbours_Å": {"O102": "Hf130 1.87, Hf55 2.06", "Hf130": "O102 1.87, O72 2.17, Cl133 2.35, Cl132 2.37, Cl134 2.52"}, "bader_charges_e": {"O102": -1.23, "Hf130": 2.5}, "gap_eV": {"r²SCAN+rVV10": 4.19, "HSE06-D3(BJ)": 5.29}, "dipole_e_Å": -0.38}]}], "rates": {"celsius": [150, 250, 350], "gas_pressure_Pa": 10, "log10_collisions_with_a_site_per_second": [4.2, 4.1, 4.1], "the_whole_molecule": {"vibrations": "estimated", "entropy_of_adsorption_J_per_mol_K_at_250_C_and_1_bar": -197, "desorption": {"log10_prefactor_per_second_at_250_C": 18.2, "arrhenius_activation_energy_eV_at_250_C": {"r²SCAN+rVV10": 2.39, "rev-vdW-DF2": 2.04, "optB88-vdW": 2.36, "HSE06-D3(BJ)": 2.7, "ωB97M-V": 2.59}, "log10_rate_constant_per_second": {"r²SCAN+rVV10": [-10.3, -4.9, -1.2], "rev-vdW-DF2": [-6.1, -1.5, 1.7], "optB88-vdW": [-9.9, -4.5, -0.9], "HSE06-D3(BJ)": [-14.0, -7.8, -3.6], "ωB97M-V": [-12.7, -6.8, -2.8], "spread": [7.9, 6.3, 5.3]}}, "log10_share_of_sites_taken_if_it_did_not_react": {"r²SCAN+rVV10": [0.0, 0.0, 0.0], "rev-vdW-DF2": [0.0, 0.0, 0.0], "optB88-vdW": [0.0, 0.0, 0.0], "HSE06-D3(BJ)": [0.0, 0.0, 0.0], "ωB97M-V": [0.0, 0.0, 0.0], "spread": [0.0, 0.0, 0.0]}}, "reactions": [{"equation": "O–H* + HfCl₄ → O–HfCl₃* + HCl"}, {"equation": "HfCl₄ → HfCl₃* + Cl*"}, {"equation": "O–[C₃H₉Si]* + HfCl₄ → O–HfCl₃* + [C₃H₉Si]Cl, where the inhibitor's group is in square brackets", "vibrations": "estimated", "over_its_transition_state_from_the_bound_molecule": {"log10_prefactor_per_second_at_250_C": 13.1, "log10_rate_constant_per_second": {"r²SCAN+rVV10": [-14.6, -9.3, -5.7], "rev-vdW-DF2": [-13.2, -8.2, -4.7], "optB88-vdW": [-14.2, -9.0, -5.5], "HSE06-D3(BJ)": [-16.4, -10.8, -6.9], "ωB97M-V": [-14.9, -9.6, -5.9], "spread": [3.2, 2.6, 2.2]}}, "log10_rate_per_site_per_second_if_it_were_the_only_reaction": {"r²SCAN+rVV10": [-14.6, -9.3, -5.7], "rev-vdW-DF2": [-13.2, -8.2, -4.7], "optB88-vdW": [-14.2, -9.0, -5.5], "HSE06-D3(BJ)": [-16.4, -10.8, -6.9], "ωB97M-V": [-14.9, -9.6, -5.9], "spread": [3.2, 2.6, 2.2]}}]}}, "run_times": ["annealing of the layer with the learned potential PET-MAD and D3(BJ), 2 runs (129 to 141 atoms): 707 to 1,006 s each on 16 vCPUs (AMD EPYC).", "search for the precursor's poses on the layer with the learned potential PET-MAD and D3(BJ), 2 runs (134 to 146 atoms): 574 to 990 s each on 16 vCPUs (AMD EPYC).", "search for the precursor's reaction in the layer with the learned potential PET-MAD and D3(BJ), 6 runs (134 to 146 atoms): 1,836 to 4,293 s each on 16 vCPUs (AMD EPYC, Intel Xeon).", "r²SCAN+rVV10 relaxation of a molecule in the DFT code, with the learned potential PET-MAD choosing the steps, 4 runs (2 to 14 atoms): 15 to 45 s each on 8 vCPUs (AMD EPYC, Intel Xeon).", "r²SCAN+rVV10 single point of a molecule in the DFT code, with a search for lower electronic states, 4 runs (2 to 14 atoms): 16 to 50 s each on 8 vCPUs (AMD EPYC, Intel Xeon).", "r²SCAN+rVV10 relaxation, with the learned potential PET-MAD choosing the steps, 23 runs (120 to 146 atoms): 34 to 148 s each on 16 vCPUs (AMD EPYC, Intel Xeon).", "anneals by molecular dynamics, and relaxations with a learned potential, and not DFT, 10 runs (134 to 146 atoms): 64 to 179 s each on one shared H100.", "r²SCAN+rVV10 single point, with a search for lower electronic states, 22 runs (120 to 146 atoms): 112 to 264 s each on 16 vCPUs (AMD EPYC, Intel Xeon).", "r²SCAN+rVV10 search for a saddle in the DFT code, with the learned potential PET-MAD choosing the steps, 5 runs (134 to 146 atoms): 104 to 572 s each on 16 vCPUs (AMD EPYC).", "r²SCAN+rVV10 held relaxation, with the learned potential PET-MAD choosing the steps, 3 runs (134 to 146 atoms): 73 to 226 s each on 16 vCPUs (AMD EPYC).", "rev-vdW-DF2 single point, with a search for lower electronic states, 4 runs (129 to 144 atoms): 65 to 92 s each on 16 vCPUs (AMD EPYC).", "optB88-vdW single point, with a search for lower electronic states, 4 runs (129 to 144 atoms): 77 to 133 s each on 16 vCPUs (AMD EPYC, Intel Xeon).", "HSE06-D3(BJ) single point, with a search for lower electronic states (141 atoms): 21 s on one H100.", "ωB97M-V single point, with a search for lower electronic states, 3 runs (129 to 141 atoms): 42 to 47 s each on one H200.", "rev-vdW-DF2 single point of a molecule in the DFT code, with a search for lower electronic states, 4 runs (2 to 14 atoms): 15 to 33 s each on 8 vCPUs (AMD EPYC).", "optB88-vdW single point of a molecule in the DFT code, with a search for lower electronic states, 4 runs (2 to 14 atoms): 11 to 49 s each on 8 vCPUs (AMD EPYC).", "HSE06-D3(BJ) single point of a molecule in the DFT code, with a search for lower electronic states, 4 runs (2 to 14 atoms): 14 to 51 s each on 8 vCPUs (AMD EPYC).", "ωB97M-V single point of a molecule in the DFT code, with a search for lower electronic states, 4 runs (2 to 14 atoms): 35 to 114 s each on 8 vCPUs (AMD EPYC).", "rev-vdW-DF2 single points on 10 structures in the DFT code, with a search for lower electronic states (146 atoms): 1,089 s on 16 vCPUs (AMD EPYC).", "optB88-vdW single points on 10 structures in the DFT code, with a search for lower electronic states (146 atoms): 903 s on 16 vCPUs (AMD EPYC).", "HSE06-D3(BJ) single points on 10 structures in the DFT code, with a search for lower electronic states (146 atoms): 250 s on one H200.", "ωB97M-V single points on 10 structures in the DFT code, with a search for lower electronic states (146 atoms): 611 s on one H200.", "r²SCAN+rVV10 force constants by finite differences in the DFT code, 7 runs (129 to 146 atoms): 305 to 1,304 s each on 16 vCPUs (AMD EPYC).", "r²SCAN+rVV10 force constants by finite differences in the DFT code (5 atoms): 127 s on 8 vCPUs (AMD EPYC).", "HSE06-D3(BJ) single point, with a search for lower electronic states, 2 runs (129 atoms): 19 to 28 s each on one H200.", "rev-vdW-DF2 single points on 8 structures in the DFT code, with a search for lower electronic states (134 atoms): 629 s on 16 vCPUs (AMD EPYC).", "optB88-vdW single points on 8 structures in the DFT code, with a search for lower electronic states (134 atoms): 630 s on 16 vCPUs (AMD EPYC).", "HSE06-D3(BJ) single points on 8 structures in the DFT code, with a search for lower electronic states (134 atoms): 183 s on one H200.", "ωB97M-V single points on 8 structures in the DFT code, with a search for lower electronic states (134 atoms): 380 s on one H200.", "HSE06-D3(BJ) single point, with a search for lower electronic states (144 atoms): 875 s on 16 vCPUs (Intel Xeon).", "ωB97M-V single point, with a search for lower electronic states (144 atoms): 1,998 s on 16 vCPUs (AMD EPYC)."]}